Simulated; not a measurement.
{"formula": "LiCrH4", "space_group": "I4_1/amd", "property": "band gap", "method": {"name": "HSE06, without phonons or spin–orbit coupling", "program": "dft", "known_error": "In our tests HSE06 and r²SCAN disagreed on which magnets are half-metals, as on Co₂MnSi and Co₂FeSi, and we have no test of one spin's gap against measurement."}, "notes": ["The run keeps the crystal's symmetry, so it could miss a gap that needs orbitals or charges to order.", "HSE06 exaggerates a metal's splitting of the spins, and can make a half-metal of one that really has no such gap, or no moments.", "The remaining notes are on the crystal's structure and ground state.", "r²SCAN can give a metal moments that are too large, or that the real one lacks, and can choose the wrong order."], "values": {"band_gap_eV": 0.0, "gap_of_one_spin_eV": 0.68}, "structure": {"origin_choice": 2, "cell": {"a": 4.399, "c": 8.476}, "sites": [["Li", "4a", 0, 0.75, 0.125], ["Cr", "4b", 0, 0.25, 0.375], ["H", "16f", 0.2787, 0, 0]], "relaxed_in": "r²SCAN", "starting_structure": "a calculated one, made by putting other elements into a structure from the Materials Project or the Crystallography Open Database and relaxing it with the learned potential PET-OMat"}, "ground_state": {"method": "r²SCAN", "program": "dft", "energy_above_hull_meV_per_atom": 34, "band_gap_eV": 0.0, "magnetic_order": "ferromagnetic"}, "notes_on_the_results": {"notes": ["It is a half-metal in HSE06: the majority spin has a gap of 0.68 eV, with the Fermi level about 0.2 eV above the gap's lower edge.", "In r²SCAN it isn't a half-metal."]}, "run_times": {"this_property": ["HSE06 single point with band energies (12 atoms, 6×6×6 k-mesh, bands at 3 k-points, spin-polarised): 29 s on 16 vCPUs (Intel Xeon).", "PBEsol+U single point, 5 runs (12 atoms, 32 k-points, spin-polarised): 5 to 8 s each on 4 vCPUs (Intel Xeon), summing to 32 s.", "PBEsol+U search for the lowest filling of the orbitals (12 atoms, 32 k-points, spin-polarised, light settings): 5 s on 4 vCPUs (Intel Xeon).", "HSE06 single point (12 atoms, 6×6×6 k-mesh, spin-polarised): 24 s on 16 vCPUs (Intel Xeon).", "Together these used 17 vCPU-minutes."]}}